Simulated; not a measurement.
{"material": "amorphous SiO₂/largely crystalline HfO₂ with an oxide layer of 75% Be and 25% Mg", "family": "dipole layers between amorphous silica and largely crystalline hafnia", "design": {"dopant": "Be", "codopant": "Mg", "share": 25}, "added_cations_1e14_per_cm2": {"Be": 5.44, "Mg": 1.81}, "method": "Learned potentials made this structure. NEP89 quenched the two films, and PET-MAD relaxed them, and then, with every mass set to 25 u, melted the middle of the stack at 5000 K, held it at 3200 K for 4.5 ps, cooled it to 1400 K in 9 ps and then to 100 K, and relaxed it. r²SCAN at 500 eV (PAW, Γ point, dipole correction) then relaxed it for up to 12 steps, towards 0.12 eV/Å. Atoms tagged 0 stayed where the potentials put them, and those tagged 2 moved as one body. The undoped stacks' and crystalline oxides' values were calculated beforehand in the DFT code, with the same PAW files. A threshold shift is the vacuum step of a blank, which is the same stack with a layer of HfO₂, less this stack's.", "check_against_measurements": "This method missed its check: for six elements, differences between mean shifts were 0.32 V off, where 0.25 was allowed and predicting no change gives 0.44. That supports a large change's direction, and not its size. The other quantities are unchecked. No measured shift was compared for Be.", "limits": "There is no silicon channel, gate metal or fixed charge, and the layer was put at the interface by hand. The potentials have no explicit long-range electrostatics. PET-MAD's energies favour large dipoles more than r²SCAN's do, so it probably exaggerates differences between layers. The slab's free faces can set its gap. The melt's height is fixed by an assumed volume for each oxide, which the added thickness mostly repeats.", "note": "This is one small glass. Its step scatters from glass to glass by 0.6 to 1.2 V, depending on the layer, so only the mean of many is a prediction. A state's shares are as the DFT code divides it among the atoms, and another division would give other shares.", "zero_of_the_shifts": "The blank only adds HfO₂ to HfO₂, which should shift nothing, yet its vacuum step lies 0.26 ± 0.05 V from that of the stack with no layer, for an unknown cause. So the zero of these shifts is unsure by about that much, and those from the blank were mostly more negative than the measured ones.", "threshold_shift_of_all_cells_V": {"mean": 0.016, "standard_error": 0.08, "cells": 127, "mean_from_the_stack_with_no_layer": 0.277}, "left_out_of_the_mean_because": "the gap was under 0.2 eV", "r2SCAN": {"vacuum_step_hafnia_less_silica_eV": -3.493, "slab_gap_eV": 0.041, "highest_filled_state_shares": {"O": 0.96, "Si": 0.04, "Hf": 0.0, "Mg": 0.0, "Be": 0.0}, "lowest_empty_state_shares": {"O": 0.38, "Si": 0.01, "Hf": 0.61, "Mg": 0.0, "Be": 0.0}, "threshold_shift_V": 1.702, "largest_force_left_eV_per_angstrom": 0.091, "dopants": {"Be": {"effective_coordination_number": 3.44, "oxygen_bond_angstrom": 1.594, "share_of_its_oxygens_on_Si": 0.65, "share_of_its_oxygens_on_Hf": 0.55}, "Mg": {"effective_coordination_number": 3.63, "oxygen_bond_angstrom": 2.026, "share_of_its_oxygens_on_Si": 0.75, "share_of_its_oxygens_on_Hf": 0.25}}, "Si_O_Si_bridges": 38, "oxygens_on_one_Si": 20, "O_O_bonds": 0}, "structure_from_the_learned_potentials": {"cell_angstrom": [10.5, 10.5, 28.0], "elements": "O O Si O Si O Si O O O O Si O Si O O Si O O O O O O Si O O O O Si O O O Si Si Si O O Si O O Si O Si O O Si Si O O Si O Si Si O Si Si O O O O O O O O O O O Si O O Si Si Hf O O Hf O Hf Hf O O O O O O Hf O Hf O O O O O Hf Hf O Hf Hf O O Hf Hf O O Hf Hf Hf O O Hf O Hf O O O O O O Hf Hf O O O Hf O Hf O O O O O O O O O O O O Hf O O O Hf Hf O O Mg O Be O O O Mg O O Be Be Be Be Be", "tags": "1110001100010010101011111100111101111010010011000101000010111001101101012222221122122222112122221221112112112121112222121212112111211111211211211111111111111111", "positions_angstrom": [[6.572, 2.819, 10.459], [3.81, 5.548, 9.948], [1.097, 8.002, 11.335], [10.055, 2.446, 9.135], [4.059, 4.326, 6.185], [10.076, 6.903, 7.976], [5.026, 6.341, 10.696], [8.53, 0.174, 14.951], [9.13, 8.247, 6.098], [6.52, 6.773, 7.939], [8.006, 0.011, 6.03], [4.84, 10.464, 12.896], [5.602, 4.932, 6.119], [1.937, 6.441, 5.877], [1.26, 7.302, 9.9], [5.473, 0.71, 6.767], [8.943, 3.67, 14.606], [7.048, 4.171, 8.171], [9.961, 2.74, 13.705], [9.766, 10.467, 7.883], [8.906, 0.384, 10.304], [5.508, 7.748, 9.979], [5.017, 0.681, 11.412], [5.084, 2.325, 10.964], [3.952, 2.967, 9.984], [10.329, 8.988, 11.272], [3.003, 5.303, 5.339], [2.064, 6.485, 7.502], [8.041, 5.41, 17.789], [6.425, 5.402, 10.567], [1.494, 4.147, 9.417], [4.557, 6.644, 12.174], [3.913, 1.186, 6.611], [8.814, 9.414, 10.942], [7.219, 4.198, 9.798], [8.085, 9.801, 12.329], [0.216, 7.116, 14.885], [9.46, 9.825, 6.393], [8.985, 5.247, 14.172], [7.665, 1.368, 8.224], [1.809, 9.397, 6.134], [8.079, 8.228, 10.057], [6.841, 5.403, 7.116], [6.835, 9.361, 8.143], [9.194, 6.049, 16.822], [0.01, 3.724, 10.005], [6.793, 7.977, 8.998], [0.389, 10.054, 5.609], [3.007, 0.001, 5.902], [7.646, 9.816, 13.862], [3.948, 2.685, 5.892], [3.164, 4.242, 9.224], [1.074, 7.456, 8.337], [0.328, 6.162, 5.572], [9.141, 1.09, 8.899], [9.542, 6.713, 6.45], [9.87, 0.917, 17.11], [3.537, 4.511, 7.665], [4.833, 2.899, 12.5], [7.431, 3.171, 14.307], [0.489, 6.744, 12.306], [3.166, 1.264, 8.057], [1.465, 8.93, 7.697], [0.127, 3.923, 11.591], [4.643, 8.937, 13.328], [2.218, 7.992, 5.372], [2.451, 8.53, 11.91], [3.503, 2.496, 13.363], [8.254, 5.712, 6.336], [3.613, 0.81, 13.677], [6.946, 0.243, 7.273], [1.192, 6.356, 13.764], [9.857, 8.839, 22.224], [2.854, 2.342, 20.655], [8.102, 4.746, 22.651], [8.106, 0.932, 21.136], [9.852, 2.344, 20.652], [4.604, 0.932, 21.139], [2.605, 3.07, 18.676], [8.024, 8.86, 18.728], [2.854, 7.59, 20.639], [1.105, 9.984, 22.656], [6.61, 6.086, 17.437], [8.108, 9.988, 22.657], [9.856, 5.062, 20.836], [6.356, 8.841, 22.228], [6.354, 10.316, 20.847], [1.107, 6.177, 21.119], [9.441, 3.179, 16.086], [4.05, 2.992, 14.842], [4.602, 9.987, 22.661], [0.729, 3.682, 18.528], [9.86, 7.59, 20.636], [2.856, 3.595, 22.237], [6.355, 3.598, 22.232], [8.103, 2.302, 22.608], [3.025, 0.067, 18.086], [9.854, 3.596, 22.234], [9.857, 10.316, 20.84], [7.425, 8.33, 14.322], [6.092, 7.957, 18.432], [5.999, 2.211, 15.138], [4.607, 2.3, 22.612], [1.756, 1.918, 15.319], [4.738, 5.032, 17.192], [1.105, 0.931, 21.134], [9.679, 2.558, 18.311], [0.967, 6.504, 19.0], [1.105, 7.541, 22.595], [9.818, 7.692, 18.529], [1.106, 4.74, 22.652], [1.097, 8.737, 16.005], [4.726, 0.954, 19.047], [4.497, 6.391, 18.825], [6.355, 5.063, 20.831], [8.108, 7.548, 22.59], [6.35, 2.343, 20.652], [2.857, 5.06, 20.838], [2.706, 7.426, 18.525], [8.106, 6.181, 21.117], [2.634, 7.077, 14.002], [4.607, 4.744, 22.653], [8.389, 6.322, 19.085], [2.855, 8.838, 22.227], [9.731, 8.786, 16.811], [8.077, 10.213, 17.178], [1.101, 2.297, 22.609], [4.646, 3.723, 18.868], [2.916, 4.264, 16.893], [2.804, 9.996, 16.138], [6.357, 7.593, 20.638], [1.171, 4.793, 13.897], [0.897, 10.173, 14.592], [6.419, 8.935, 16.761], [4.682, 6.472, 15.702], [7.988, 1.198, 18.887], [4.609, 7.547, 22.59], [6.216, 0.364, 13.832], [6.118, 2.318, 18.478], [2.855, 10.315, 20.843], [8.033, 3.857, 18.277], [4.221, 8.878, 18.481], [4.606, 6.179, 21.117], [10.351, 1.346, 15.161], [3.331, 1.877, 17.217], [8.859, 4.529, 10.123], [5.697, 8.0, 14.976], [1.521, 1.176, 18.976], [3.629, 7.8, 12.667], [2.358, 7.174, 16.553], [2.141, 2.726, 12.673], [5.925, 3.516, 16.671], [9.444, 5.395, 12.07], [6.574, 1.138, 16.727], [1.427, 9.002, 18.163], [0.885, 3.553, 12.939], [2.355, 0.44, 14.923], [2.882, 2.846, 16.008], [9.484, 6.25, 15.3], [3.247, 6.755, 15.375]]}, "structure_after_r2SCAN": {"cell_angstrom": [10.5, 10.5, 28.0], "elements": "O O Si O Si O Si O O O O Si O Si O O Si O O O O O O Si O O O O Si O O O Si Si Si O O Si O O Si O Si O O Si Si O O Si O Si Si O Si Si O O O O O O O O O O O Si O O Si Si Hf O O Hf O Hf Hf O O O O O O Hf O Hf O O O O O Hf Hf O Hf Hf O O Hf Hf O O Hf Hf Hf O O Hf O Hf O O O O O O Hf Hf O O O Hf O Hf O O O O O O O O O O O O Hf O O O Hf Hf O O Mg O Be O O O Mg O O Be Be Be Be Be", "tags": "1110001100010010101011111100111101111010010011000101000010111001101101012222221122122222112122221221112112112121112222121212112111211111211211211111111111111111", "positions_angstrom": [[6.632, 2.797, 10.451], [3.818, 5.533, 9.938], [1.096, 8.017, 11.31], [10.055, 2.446, 9.135], [4.059, 4.326, 6.185], [10.076, 6.903, 7.976], [5.032, 6.313, 10.685], [8.538, 0.171, 14.868], [9.13, 8.247, 6.098], [6.52, 6.773, 7.939], [8.006, 0.011, 6.03], [4.848, 10.456, 12.831], [5.602, 4.932, 6.119], [1.937, 6.441, 5.877], [1.244, 7.291, 9.899], [5.473, 0.71, 6.767], [8.95, 3.673, 14.507], [7.048, 4.171, 8.171], [9.981, 2.739, 13.631], [9.766, 10.467, 7.883], [8.915, 0.392, 10.311], [5.528, 7.731, 9.999], [5.05, 0.658, 11.358], [5.139, 2.299, 10.917], [4.002, 2.991, 10.019], [10.327, 9.001, 11.285], [3.003, 5.303, 5.339], [2.064, 6.485, 7.502], [8.033, 5.429, 17.688], [6.435, 5.375, 10.582], [1.519, 4.131, 9.405], [4.558, 6.626, 12.168], [3.913, 1.186, 6.611], [8.82, 9.408, 10.901], [7.232, 4.192, 9.785], [8.028, 9.748, 12.267], [0.2, 7.111, 14.815], [9.46, 9.825, 6.393], [8.984, 5.25, 14.077], [7.665, 1.368, 8.224], [1.809, 9.397, 6.134], [8.105, 8.208, 10.035], [6.841, 5.403, 7.116], [6.835, 9.361, 8.143], [9.177, 6.073, 16.722], [0.038, 3.723, 9.973], [6.793, 7.977, 8.998], [0.389, 10.054, 5.609], [3.007, 0.001, 5.902], [7.636, 9.801, 13.803], [3.948, 2.685, 5.892], [3.186, 4.204, 9.206], [1.074, 7.456, 8.337], [0.328, 6.162, 5.572], [9.141, 1.09, 8.899], [9.542, 6.713, 6.45], [9.871, 0.943, 17.007], [3.537, 4.511, 7.665], [4.908, 2.839, 12.487], [7.445, 3.153, 14.212], [0.489, 6.746, 12.268], [3.166, 1.264, 8.057], [1.465, 8.93, 7.697], [0.143, 3.973, 11.557], [4.649, 8.931, 13.264], [2.218, 7.992, 5.372], [2.457, 8.542, 11.872], [3.522, 2.495, 13.28], [8.254, 5.712, 6.336], [3.62, 0.808, 13.612], [6.946, 0.243, 7.273], [1.191, 6.348, 13.709], [9.853, 8.864, 22.118], [2.849, 2.366, 20.549], [8.098, 4.77, 22.545], [8.102, 0.956, 21.03], [9.847, 2.369, 20.546], [4.6, 0.956, 21.033], [2.615, 3.055, 18.558], [8.025, 8.87, 18.622], [2.85, 7.614, 20.533], [1.101, 10.008, 22.55], [6.601, 6.095, 17.343], [8.104, 10.013, 22.551], [9.851, 5.087, 20.73], [6.352, 8.865, 22.122], [6.35, 10.341, 20.741], [1.103, 6.202, 21.013], [9.432, 3.203, 16.001], [4.034, 3.021, 14.759], [4.598, 10.012, 22.556], [0.733, 3.67, 18.428], [9.856, 7.615, 20.53], [2.852, 3.62, 22.131], [6.35, 3.623, 22.126], [8.099, 2.327, 22.502], [3.038, 0.058, 17.955], [9.849, 3.621, 22.128], [9.852, 10.341, 20.734], [7.448, 8.324, 14.317], [6.091, 7.968, 18.32], [5.982, 2.227, 15.012], [4.602, 2.325, 22.506], [1.759, 1.904, 15.245], [4.732, 5.025, 17.092], [1.101, 0.955, 21.028], [9.666, 2.584, 18.179], [0.963, 6.529, 18.912], [1.101, 7.566, 22.489], [9.817, 7.699, 18.412], [1.101, 4.764, 22.546], [1.108, 8.725, 15.881], [4.721, 0.969, 18.95], [4.489, 6.398, 18.728], [6.351, 5.088, 20.725], [8.104, 7.572, 22.484], [6.346, 2.367, 20.546], [2.853, 5.085, 20.732], [2.705, 7.438, 18.426], [8.102, 6.205, 21.011], [2.61, 7.112, 13.958], [4.602, 4.769, 22.547], [8.385, 6.331, 18.987], [2.851, 8.863, 22.121], [9.749, 8.815, 16.716], [8.085, 10.225, 17.075], [1.097, 2.322, 22.503], [4.648, 3.735, 18.773], [2.905, 4.264, 16.802], [2.821, 9.982, 16.02], [6.353, 7.618, 20.532], [1.206, 4.791, 13.874], [0.897, 10.174, 14.491], [6.402, 8.958, 16.673], [4.675, 6.474, 15.623], [7.984, 1.221, 18.788], [4.605, 7.571, 22.484], [6.214, 0.34, 13.791], [6.11, 2.317, 18.35], [2.851, 10.339, 20.737], [8.016, 3.882, 18.182], [4.223, 8.887, 18.386], [4.602, 6.204, 21.011], [10.358, 1.341, 15.055], [3.385, 1.876, 17.096], [8.868, 4.537, 10.095], [5.682, 7.98, 14.854], [1.555, 1.176, 18.861], [3.632, 7.799, 12.604], [2.352, 7.158, 16.477], [2.166, 2.749, 12.593], [5.925, 3.525, 16.558], [9.412, 5.438, 11.935], [6.577, 1.152, 16.612], [1.444, 9.017, 18.049], [0.92, 3.589, 12.872], [2.357, 0.435, 14.819], [2.887, 2.844, 15.904], [9.466, 6.255, 15.198], [3.239, 6.746, 15.304]]}, "run_times": ["melt and quench of 2 cells with the learned potential PET-MAD, 64 runs (160 atoms): 1,995 to 9,053 s each on 4 vCPUs (AMD EPYC, Intel Xeon).", "r²SCAN relaxation, 128 runs (160 atoms): 138 to 1,126 s each on 16 vCPUs (AMD EPYC, Intel Xeon).", "HSE06 single point, 4 runs (160 atoms): 583 to 738 s each on 16 vCPUs (Intel Xeon)."]}